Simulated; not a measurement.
{"formula": "Ba4HfTi3O12", "space_group": "I4mm", "property": "core-level shift in X-ray photoemission", "of": {"line": "O 1s", "reference": "IrO₂, in space group 136"}, "method": {"name": "r²SCAN without spin–orbit coupling, with a core electron taken out of one atom in a supercell of 80 atoms, and the valence electrons relaxed (ΔSCF). Our own script subtracts the reference crystal's result", "program": "VASP 6.6.1, with our DFT code and pydefect 0.10.1 for a charged supercell's images", "known_error": "In our tests on 16 lines of oxides with a gap, 11 shifts were 0.4 to 1.5 eV above the measured ones, by 1.1 on average, and the others, which were Ti's and those of the narrow-gap Bi₂O₂Se, were up to 0.8 below them."}, "notes": ["The hole leaves the supercell charged. The screening part includes a correction of +0.39 eV for its periodic images, with the electrons' permittivity of 5.0 to 5.4 that our DFT code gives in r²SCAN.", "Counted from the valence band's top, as the known error's measurements of such crystals are too, a shift tells as much of that top as of the atom's charge. Counted from the Fermi level, as most spectra are, the line would lie higher by up to that top's real distance from the conduction band. The top is r²SCAN's, whose error differs between kinds of state, so a small shift between two crystals with unlike tops may be the functional's.", "The sites of O are numbered as the structure lists them, and a value without a site is the mean over its atoms.", "A positive shift is a higher binding energy than the reference's. The initial-state part is from the level's depth in the ground state, and the screening part is positive where the hole is screened less well than in the reference. Satellites, vibrations and surfaces are left out.", "The level's depth is from the crystal's own cell, and the screening part from two runs of the supercell with the same settings, with the hole and without. There the hole's atom is a species of its own, and the others may have softer PAW files.", "The reference was calculated at its measured structure.", "The remaining notes are on the crystal's structure and ground state.", "The gap in r²SCAN is typically 20 to 30% too narrow, by our tests."], "structure": {"cell": {"a": 8.061, "c": 8.185}, "sites": [["Ba", "8c", 0.2493, 0.2493, 0], ["Hf", "2a", 0, 0, 0.2527], ["Ti", "2a", 0, 0, 0.7507], ["Ti", "4b", 0, 0.5, 0.2377], ["O", "2a", 0, 0, 0.0001], ["O", "2a", 0, 0, 0.5129], ["O", "4b", 0, 0.5, 0.0154], ["O", "8d", 0.2496, 0, 0.7557], ["O", "8d", 0.2574, 0, 0.2584]], "relaxed_in": "r²SCAN", "starting_structure": "an ordered model of a disordered alloy, made by putting other elements into a structure from the Materials Project or the Crystallography Open Database and relaxing it with the learned potential PET-OMat"}, "values": {"binding_energy_from_the_valence_band_top_eV": 527.7, "binding_energy_shift_eV": -2.3, "initial_state_part_eV": -3.47, "screening_part_eV": 1.17, "binding_energy_from_the_valence_band_top_by_site_eV": {"O1": 527.75, "O2": 527.8, "O3": 527.83, "O4": 527.48, "O5": 527.83}, "binding_energy_shift_by_site_eV": {"O1": -2.25, "O2": -2.2, "O3": -2.17, "O4": -2.52, "O5": -2.17}, "initial_state_part_by_site_eV": {"O1": -3.53, "O2": -3.43, "O3": -3.28, "O4": -3.57, "O5": -3.46}, "screening_part_by_site_eV": {"O1": 1.28, "O2": 1.23, "O3": 1.11, "O4": 1.04, "O5": 1.29}, "counted_from": "the valence band's top", "reference_counted_from": "the Fermi level"}, "ground_state": {"method": "r²SCAN", "program": "our DFT code", "energy_above_hull_meV_per_atom": 8, "magnetic_order": "none"}, "run_times": {"this_property": ["Our DFT code, r²SCAN DFPT permittivity and Born charges with their ground state (20 atoms, 4×4×4 k-mesh, further k-points of its own for the field's response): 19 s on 16 vCPUs (AMD EPYC).", "pydefect, image-charge correction: 2 s on 4 vCPUs (AMD EPYC).", "Its runs, timed or not, include those on its reference."]}}